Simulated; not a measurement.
{"formula": "PbCuScSe3", "space_group": "Cmcm", "property": "spin–orbit splittings at the band edges", "method": {"name": "r²SCAN with spin–orbit coupling", "program": "dft", "known_error": "In our tests on 11 semiconductors with no atom heavier than tellurium, r²SCAN's split-off energies were typically 5% under the measured ones (in Carrier and Wei, arXiv:cond-mat/0403409), while its gaps are usually too narrow, and its spin splittings have had only one test against measurement (Sakano et al., arXiv:1205.3005)."}, "notes": ["The bands, and so the gap, were made self-consistent with spin–orbit coupling, with no atom moved.", "The crystal has an inversion, which with time reversal keeps every level twofold, so no band's spins are split.", "Coordinates of k are in the reciprocal axes of the conventional cell.", "The remaining notes are on the crystal's structure and ground state.", "r²SCAN puts Cu's and Ag's filled d levels too high, so such a compound's gap is typically 0.6 to 1.1 eV too narrow, and can close.", "With spin–orbit coupling a gap in r²SCAN is usually too narrow, so it needn't be nearer the real one than the gap without."], "structure": {"cell": {"a": 3.948, "b": 13.455, "c": 10.164}, "sites": [["Pb", "4c", 0, 0.2434, 0.25], ["Cu", "4c", 0, 0.532, 0.25], ["Sc", "4a", 0, 0, 0], ["Se", "4c", 0, 0.9238, 0.25], ["Se", "8f", 0, 0.3647, 0.556]], "relaxed_in": "r²SCAN", "starting_structure": "a calculated one, made by putting other elements into a structure from the Materials Project or the Crystallography Open Database and relaxing it with the learned potential PET-OMat"}, "values": {"r²SCAN_gap_without_the_coupling_eV": 0.99, "r²SCAN_gap_with_the_coupling_eV": 0.72, "valence_top_at": "zone-boundary point k = (0, 1, 0)", "conduction_bottom_at": "zone-boundary point k = (0.5, 0.5, 0)", "valence_spin_splitting_meV": 0, "valence_spin_splitting_coefficient_α_eV_Å": 0, "conduction_spin_splitting_meV": 0, "conduction_spin_splitting_coefficient_α_eV_Å": 0}, "ground_state": {"method": "r²SCAN", "program": "dft", "energy_above_hull_meV_per_atom": 2, "magnetic_order": "none"}, "notes_on_the_results": {"notes": ["Without the coupling, neither edge is a threefold level that lies clear of the other bands, so no split-off energy is given."]}, "run_times": {"this_property": ["r²SCAN+SOC single point with band energies (12 atoms, 48 k-points, with a search for the band edges over many further k-points): 12 s on 16 vCPUs (AMD EPYC)."]}}